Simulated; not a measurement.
{"formula": "Zr3TaN4", "space_group": "R-3m", "property": "electric field gradients and quadrupole couplings", "method": {"name": "r²SCAN", "program": "dft", "known_error": "In our tests on 74 crystals, 83 quadrupole couplings of various elements lay typically 10% from the measured ones, and within 25% four times in five, though small ones can be far off."}, "notes": ["The gradients are for atoms at rest. Vzz is the tensor's principal value of largest size. A coupling is the size of eQVzz/h, for the isotope's tabulated quadrupole moment Q (Stone, IAEA, INDC(NDS)-0833, 2021). A site's number counts its element's sites in the structure's order.", "Spin–orbit coupling is left out, which can move the gradients at and beside Ta. In our tests it moved some heavy elements' by next to nothing, and Bi's in Bi₂Se₃ by over half."], "caution": "Some of these results are doubtful; see the notes after them.", "values": {"sites": {"Zr1": {"Vzz_1e21_V_per_m2": -0.64, "asymmetry": 0.0, "isotope": "91Zr", "quadrupole_coupling_size_MHz": 2.71, "highest_NQR_line_MHz": 0.814}, "Zr2": {"Vzz_1e21_V_per_m2": -0.21, "asymmetry": 0.0, "isotope": "91Zr", "quadrupole_coupling_size_MHz": 0.905, "highest_NQR_line_MHz": 0.272}, "Ta": {"Vzz_1e21_V_per_m2": -0.6, "asymmetry": 0.0, "isotope": "181Ta", "quadrupole_coupling_size_MHz": 46.2, "highest_NQR_line_MHz": 9.9}, "N1": {"Vzz_1e21_V_per_m2": -0.33, "asymmetry": 0.0, "Vzz_axis": "along c", "isotope": "14N", "quadrupole_coupling_size_MHz": 0.165, "highest_NQR_line_MHz": 0.124}, "N2": {"Vzz_1e21_V_per_m2": 0.09, "asymmetry": 0.0, "Vzz_axis": "along c", "isotope": "14N", "quadrupole_coupling_size_MHz": 0.045, "highest_NQR_line_MHz": 0.034}}}, "structure": {"cell": {"a": 3.21, "c": 31.351}, "sites": [["Zr", "3a", 0, 0, 0], ["Zr", "6c", 0, 0, 0.2483], ["Ta", "3b", 0, 0, 0.5], ["N", "6c", 0, 0, 0.1284], ["N", "6c", 0, 0, 0.3761]], "relaxed_in": "r²SCAN", "starting_structure": "a calculated one from the Alexandria database"}, "ground_state": {"method": "r²SCAN", "program": "dft", "energy_above_hull_meV_per_atom": 98, "magnetic_order": "none"}, "notes_on_the_results": {"notes": ["At N2, a coarser mesh of k-points changes the gradient by 8%.", "By Löwdin's projections, N1's p orbital along the axis of Vzz holds 1.43 electrons, and the two across it 1.42 each on average; N2's p orbital along the axis of Vzz holds 1.42 electrons, and the two across it 1.42 each on average. These counts move charge from anions to cations, so they compare only between sites with like neighbours, and to about 0.03 electron. In our tests an imbalance of under 0.2 electron followed the gradient poorly.", "At Zr1, Zr2 and Ta, a coarser mesh of k-points may change the gradient by up to a quarter, or by 0.04 × 10²¹ V/m² where it is small."]}, "run_times": {"this_property": ["r²SCAN single point with electric field gradients (8 atoms, 5,292 k-points): 13 s on 16 vCPUs (AMD EPYC).", "r²SCAN single point with electric field gradients (8 atoms, 2,000 k-points): 28 s on 4 vCPUs (Intel Xeon).", "r²SCAN single point (8 atoms, 1,024 k-points): 14 s on 4 vCPUs (AMD EPYC).", "Together these used 6.3 vCPU-minutes."]}}